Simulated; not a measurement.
{"formula": "La3ZnAl", "space_group": "Cmcm", "property": "plasma frequency and Fermi velocity", "method": {"name": "r²SCAN", "program": "The DFT code and BoltzTraP2 26.3.1", "known_error": "In our tests on 28 metals, its plasma frequencies missed the measured ones by 13% in the median and were mostly too high, most of all in the magnets Fe and FeSn, at 1.7 and 2.6 times the measured."}, "notes": ["BoltzTraP2 interpolated the bands from 335 irreducible k-points. The sums over the Fermi surface are at 300 K, without spin–orbit coupling. The plasma frequency is Drude's, unscreened. All electrons are taken to have one mean free path λ, which isn't calculated. Correlations that make electrons heavier are left out.", "These are the figures of the magnetic order that is given, and can change much with that order.", "The remaining notes are on the crystal's structure and ground state.", "r²SCAN can give a metal moments that are too large, or that the real one lacks, and can choose the wrong order."], "caution": "The crystal's structure or ground state is in some doubt; see the notes after the results.", "values": {"plasma_frequency_eV": 2.97, "rms_fermi_velocity_1e5_m_per_s": 3.86, "resistivity_times_mean_free_path_1e-16_ohm_m2": 23.1, "lowest_plasma_frequency_eV": 1.9, "highest_plasma_frequency_eV": 3.55, "resistivity_times_mean_free_path_along_best_axis_1e-16_ohm_m2": 16.9, "resistivity_times_mean_free_path_along_worst_axis_1e-16_ohm_m2": 48.7, "spin_polarisation_of_current_percent": 16}, "structure": {"cell": {"a": 5.465, "b": 19.682, "c": 5.46}, "sites": [["La", "4c", 0, 0.0655, 0.25], ["La", "4c", 0, 0.2491, 0.25], ["La", "4c", 0, 0.4319, 0.25], ["Zn", "4c", 0, 0.655, 0.25], ["Al", "4c", 0, 0.8438, 0.25]], "relaxed_in": "r²SCAN", "starting_structure": "a calculated one from the Alexandria database"}, "ground_state": {"method": "r²SCAN", "program": "dft", "energy_above_hull_meV_per_atom": 43, "magnetic_order": "ferromagnetic", "kind_of_order_is_decided_in_this_method": false}, "notes_on_the_results": {"notes": ["The plasma frequency is 3.55 eV along c, 3.19 along a and 1.90 along b, with a root mean square of 2.97.", "The resistivity times λ is 16.9 × 10⁻¹⁶ Ω m² along c, 19.9 along a and 48.7 along b, with a harmonic mean of 23.1.", "The mean plasma frequency is 2.26 eV for the majority spin and 1.92 eV for the minority spin, which add in squares. In these sums the two spins have 0.46 and 0.21 states per eV and atom, with root-mean-square velocities of 3.55 and 4.48 × 10⁵ m/s. With one relaxation time, the current's spin polarisation is 16%, in favour of the majority spin.", "The remaining notes are on the crystal's structure and ground state.", "The magnetic order is undecided, since a rougher run with opposed spins, which are slight within the atomic spheres, ended near or below parallel spins and wasn't followed up."]}, "run_times": {"this_property": ["r²SCAN single point with band energies, 5 runs (10 atoms, 336 k-points, spin-polarised): from 25 s (bands at 56 k-points) to 2.8 min (bands at 320 k-points) on 16 vCPUs, summing to 5.4 min.", "BoltzTraP2, band interpolation and Boltzmann transport, 3 runs (10 atoms): from 4 s (16 bands, 56 irreducible k-points) to 4 s (17 bands, 335 irreducible k-points) on 4 vCPUs (AMD EPYC), summing to 12 s.", "Together these used 87 vCPU-minutes."]}}